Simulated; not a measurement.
{"formula": "HgCdTe2", "space_group": "P-4m2", "property": "point defect", "of": {"defect": "In on Cd's site"}, "method": {"name": "DD-RSH-CAM supercell at one k-point, with the atoms held where r²SCAN+rVV10 left them after a search in PBEsol, and corrected for its size", "program": "VASP 6.6.1, with our DFT code for the band gap and the permittivities, and pydefect 0.10.1 for the correction", "known_error": "Seventeen donors' levels were 0.19 eV from measured ones on average, but the six deeper than 0.1 eV were 0.4 off and the worst 1.7."}, "notes": ["A shallow level's depth isn't the hybrid's own, since the model takes its mass and permittivity from the study in r²SCAN.", "The remaining notes are on the crystal's structure and ground state.", "The ground state's two gaps alone don't show whether spin–orbit coupling has inverted the bands.", "With spin–orbit coupling a gap in r²SCAN+rVV10 is usually too narrow, unless the bands are inverted, so it needn't be nearer the real one than the gap without."], "caution": "Some of these results are doubtful; see the notes after them.", "values": {"host_band_gap_eV": 0.96, "stable_charges": [1, 0], "transition_levels": [{"charges": "+1/0", "above_valence_band_eV": 0.96, "below_conduction_band_eV": 0.0, "kind": "shallow donor"}]}, "structure": {"cell": {"a": 4.615, "c": 6.511}, "sites": [["Hg", "1a", 0, 0, 0], ["Cd", "1c", 0.5, 0.5, 0.5], ["Te", "2g", 0, 0.5, 0.2511]], "relaxed_in": "r²SCAN+rVV10", "starting_structure": "an ordered model of a disordered alloy, made by putting other elements into a structure from the Materials Project or the Crystallography Open Database and relaxing it with the learned potential PET-OMat"}, "ground_state": {"method": "r²SCAN+rVV10", "program": "our DFT code", "energy_above_hull_meV_per_atom": 5, "magnetic_order": "none"}, "notes_on_the_results": {"notes": ["Charges from +1 to −1 were calculated, in a supercell of 48 atoms whose images lie 12.2 Å apart. There, at one mean-value k-point, away from Γ, VASP relaxed eight defect structures with PBEsol, and then, with r²SCAN+rVV10, the best at each charge that the defect held. A relaxation stops, often at its first step in the second functional, once it is predicted to gain under 4 meV more in the first or 8 meV in the second, and that gain is counted. One that runs out of steps may have up to 50 meV left. The size correction (after Kumagai and Oba) uses a static permittivity of 15.3 to 17.5 by axis. Across a direct gap of only 0.34 eV that permittivity may be too large, and so the correction too small.", "VASP then ran DD-RSH-CAM on two of the defect's structures and on the perfect cell, with the atoms held. Those are the states that were stable in r²SCAN or might become so, and the hybrid hasn't tested any other charge. The valence-band top is the perfect cell's highest level, moved by r²SCAN's step from its k-point to the true top, and the gap of 1.0 eV is DD-RSH-CAM's by our DFT code. These values leave out spin–orbit coupling, which narrows the ground state's gap by 0.24 eV. DD-RSH-CAM's share of exact exchange falls from 100% at short range to 9% at long range, which is the inverse of the crystal's electronic permittivity, and is half way between at 0.4 Å.", "As the Fermi level rises through the gap, the defect's charge goes from +1 to 0. (+1/0) is shallow: no deeper state of its electron was found, and a hydrogen-like model with a calculated band mass of 0.063 free-electron masses binds it by under 0.01 eV. No negative state was found to be stable in the gap.", "Counting from the valence-band top, the study from r²SCAN+rVV10's energies, in HSE06's gap of 0.7 eV, has (+1/0) shallow, under 0.01 eV from the conduction-band bottom by a hydrogen-like model.", "At a charge of +1, it has 4 Te at 2.83 Å, where Cd had 4 Te at 2.82 Å.", "A DX centre isn't ruled out, since the search has missed that deep state of charge −1 in other such donors. With so narrow a gap in r²SCAN the bands are far from parabolic, so the band mass is rough, and so is a shallow level's depth. Only the nearest neighbours are listed, so longer bonds may be left out.", "Another form of this crystal is 1 meV per atom lower, so this one may be unstable to a distortion that this supercell can't hold.", "The remaining notes are on the crystal's structure and ground state.", "In r²SCAN+rVV10, a gap as narrow as this crystal's is often half the real one, or less."]}, "run_times": {"this_property": ["Our DFT code, r²SCAN DFPT permittivity and Born charges with their ground state (4 atoms, 256 k-points, 1,372-point k-mesh for the density and further k-points of its own for the field's response): 79 s on 4 vCPUs (AMD EPYC).", "Our DFT code, RPA@r²SCAN dielectric matrix at one q-point with its ground state (4 atoms, 4 k-points, 1,245 empty bands, 150 eV screening cutoff): 13 s on 16 vCPUs (AMD EPYC).", "Our DFT code, DD-RSH-CAM single point (4 atoms, 108 k-points): 35 s on 16 vCPUs (AMD EPYC).", "Our DFT code, r²SCAN single point, 2 runs (4 atoms): 6 s (64 k-points) and 9 s (256 k-points) on 4 vCPUs (AMD EPYC).", "Our DFT code, r²SCAN single point with band energies, 4 runs (4 atoms): from 7 s (150 k-points, bands at 3 k-points) to 12 s (150 k-points, bands at 90 k-points) on 4 vCPUs (AMD EPYC), summing to 34 s.", "Our DFT code, HSE06 single point (4 atoms, 108 k-points): 16 s on 16 vCPUs (AMD EPYC).", "Our DFT code, r²SCAN DFPT Γ-point phonons, permittivity and Born charges with their ground state (4 atoms, 256 k-points, 1,372-point k-mesh for the density and further k-points of its own for the field's response): 25 s on 16 vCPUs (AMD EPYC).", "pydefect, finite-size charge corrections, 9 runs: 2 to 3 s each on 4 vCPUs (AMD EPYC), summing to 20 s.", "Its runs, timed or not, include those on the perfect crystal, and the semilocal search for the defect's structures."]}}